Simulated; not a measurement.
{"formula": "Zr6NbRh2", "space_group": "C2/m", "property": "relaxed structure and formation energy", "method": {"name": "r²SCAN", "program": "dft", "known_error": "On alloys and other crystals with few anions or none in our tests, it missed measured formation enthalpies by 0.05 eV per atom and volumes by 1.5% on average. Its competing phases and elements may have used any of our builds. Put on one zero, their energies agreed within 0.13 meV per atom in nine of ten, but about one magnetic run in fifty ended in another state."}, "notes": ["A learned potential took the relaxation's first steps, and DFT finished it. No distortion of lower symmetry was looked for, except any that an order of spins or orbitals brings, so the crystal may be unstable against one.", "The hull is built from a list of measured and predicted phases of these elements, in the same method. Most of those were relaxed by a learned potential and then loosely by DFT, which in a few left the potential's cell as it was.", "In our tests the cohesive energies of 22 transition metals missed by 0.4 eV per atom on average, and a compound carries its elements' errors in proportion.", "The states at the Fermi level are averaged over about 0.1 eV.", "A label such as Zr1 counts that element's sites, in the structure's order.", "The formation energy is relative to ω-Zr (lower in r²SCAN than its usual form), bcc Nb and fcc Rh.", "Our list of phases has no other structure of this formula, so none was compared."], "values": {"formation_energy_eV_per_atom": -0.314, "energy_above_hull_meV_per_atom": 82, "cohesive_energy_eV_per_atom": 6.03, "band_gap_eV": 0.0, "states_at_fermi_level_per_eV_per_atom": 0.81, "unenhanced_sommerfeld_coefficient_mJ_per_K2_per_mol_of_atoms": 1.91, "density_g_per_cm3": 7.81, "volume_Å3_per_atom": 19.98, "magnetic_order": "none", "dimensions_of_bonding": 3, "is_polar": false, "nearest_neighbours_Å": {"Zr–Rh": 2.72, "Zr–Nb": 2.92}, "neighbours": {"Zr1": "3 Rh (1 at 2.73 and 2 at 2.83 Å), 1 Nb at 2.92 Å and 8 Zr (7 at 3.01 to 3.35 and 1 at 3.78 Å) [2 more Rh at 3.59 Å]", "Zr2": "2 Rh at 2.72 and 3.43 Å, 3 Nb (1 at 2.96 and 2 at 3.56 Å) and 9 Zr (8 at 3.03 to 3.26 and 1 at 3.78 Å)", "Zr3": "3 Rh (1 at 2.90 and 2 at 2.91 Å), 2 Nb at 2.92 Å and 9 Zr at 3.16 to 3.43 Å", "Nb": "12 Zr (6 at 2.92, 2 at 2.96 and 4 at 3.56 Å) and 2 Rh at 3.42 Å", "Rh": "8 Zr (7 at 2.72 to 2.91 and 1 at 3.43 Å), 3 Rh (1 at 3.23 and 2 at 3.31 Å) and 1 Nb at 3.42 Å"}, "lowest_mixture_of_other_formulas": [{"formula": "Zr7Rh3", "space_group": "P6_3mc", "share_of_atoms": 0.556, "formation_energy_eV_per_atom": -0.532, "structure_is_from": "Alexandria"}, {"formula": "Zr2Nb2Rh", "space_group": "I4/mmm", "share_of_atoms": 0.278, "formation_energy_eV_per_atom": -0.363, "structure_is_from": "Alexandria"}, {"formula": "Zr", "share_of_atoms": 0.167}], "energy_above_that_mixture_meV_per_atom": 82}, "structure": {"cell": {"a": 10.553, "b": 4.716, "c": 8.782, "beta": 124.63}, "sites": [["Zr", "4i", 0.0315, 0, 0.353], ["Zr", "4i", 0.3285, 0, 0.1342], ["Zr", "4i", 0.3352, 0, 0.7794], ["Nb", "2a", 0, 0, 0], ["Rh", "4i", 0.3249, 0, 0.4419]], "relaxed_in": "r²SCAN", "before_relaxation": {"source": "a calculated one from the Alexandria database", "space_group": "C2/m", "cell": {"a": 10.54, "b": 4.745, "c": 8.816, "beta": 124.73}, "sites": [["Zr", "4i", 0.0285, 0, 0.3504], ["Zr", "4i", 0.3282, 0, 0.1309], ["Zr", "4i", 0.3343, 0, 0.7786], ["Nb", "2a", 0, 0, 0], ["Rh", "4i", 0.3267, 0, 0.4418]]}}, "notes_on_the_results": {"notes": ["No lower state came from starting with parallel or opposed spins."]}, "run_times": {"relaxation_and_ground_state": ["The learned potential PET-MAD, first guess at the structure, which DFT may not use (9 atoms): 14 s on 4 vCPUs (AMD EPYC).", "r²SCAN single point, 2 runs (9 atoms): 12 s (200 k-points, light settings) and 17 s (60 k-points, spin-polarised) on 4 vCPUs (AMD EPYC).", "r²SCAN single point, 11 runs (9 atoms): from 9 s to 14 s (both of those: 200 k-points, spin-polarised, light settings) on 16 vCPUs (AMD EPYC), summing to 2.0 min.", "r²SCAN relaxation (9 atoms, 240 k-points, 8 steps): 20 s on 16 vCPUs (AMD EPYC).", "r²SCAN single point with band energies (9 atoms, 288 k-points, bands at 396 k-points): 14 s on 16 vCPUs (AMD EPYC).", "Together these used 44 vCPU-minutes."]}}